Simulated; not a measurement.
{"formula": "AcCuCl4", "space_group": "I4_1/a", "property": "refractive index and optical absorption", "method": {"name": "r²SCAN+rVV10 by independent particles, moved to HSE06's gap, without excitons, local fields, phonons or spin–orbit coupling", "program": "dft", "known_error": "In our tests on 54 crystals with direct gaps over 1.2 eV, it missed the refractive index measured below the gap by 3% on average, while Abbe numbers were about a quarter too high, and absorption near the edge was often only half the measured."}, "notes": ["The onsets rest on HSE06's gap, which is too narrow in such halides, and leave out excitons, which lower a real edge and so take back part of that error. In our tests on five, that gap lay from 1.5 eV under the measured edge of absorption to 0.3 above it.", "Coordinates of k are in the reciprocal axes of the conventional cell.", "The remaining notes are on the crystal's structure and ground state.", "r²SCAN binds monovalent Cu in halides too weakly against divalent Cu and the metal, by 0.3 to 0.5 eV for each Cu atom in our tests against measurement. So it makes the real CuCl, CuBr and CuI unstable, and halides with less Cu too stable.", "r²SCAN+rVV10 puts Cu's and Ag's filled d levels too high, so such a compound's gap is typically 1 to 2 eV too narrow, and can close."], "structure": {"origin_choice": 2, "cell": {"a": 6.553, "c": 14.098}, "sites": [["Cu", "4a", 0, 0.25, 0.125], ["Ac", "4b", 0, 0.25, 0.625], ["Cl", "16f", 0.1561, 0.0145, 0.7939]], "relaxed_in": "r²SCAN+rVV10", "starting_structure": "a calculated one from the Alexandria database"}, "values": {"refractive_index_at_long_wavelengths": 1.88, "electronic_permittivity": 3.52, "refractive_index_at_589_nm": 1.91, "refractive_index_at_589_nm_by_polarisation": {"across c": 1.92, "along c": 1.9}, "birefringence_at_long_wavelengths": 0.016, "birefringence_at_589_nm": 0.02, "abbe_number": 34, "onset_of_direct_absorption_at_1_per_μm_eV": 4.59, "onset_above_band_gap_eV": 0.09, "onset_of_direct_absorption_at_10_per_μm_eV": 4.81, "direct_absorption_at_589_nm_per_μm": 0, "efficiency_of_an_ideal_solar_cell_0.5_μm_thick_by_direct_absorption_percent": 0.0}, "ground_state": {"method": "r²SCAN+rVV10", "program": "dft", "energy_above_hull_meV_per_atom": 52, "magnetic_order": "none"}, "notes_on_the_results": {"notes": ["Every transition is moved up by 1.49 eV, which makes the least direct gap 4.57 eV, as in HSE06. The band gap in HSE06 is 4.51 eV, and without phonons nothing is absorbed between the two.", "The transition across r²SCAN+rVV10's least direct gap, at a point near k = (0.57, 0.18, 0), is weak: its Kane energy 2|p|²/m is 0.14 eV, as a mean over polarisations (0.00 across c and 0.43 along c). No transition at that point up to 3.0 eV higher has a mean Kane energy of 1 eV.", "Some polarisation reaches 1 per μm at 4.57 eV, and at 4.68 eV all of them do, a spread of 0.11 eV. By axis, it is first reached at 4.68 eV across c and 4.57 eV along c.", "Up to 12 eV, the mean ε₂, smoothed by 0.1 eV, has peaks of 1.6 at 5.1 eV, 1.9 at 6.1 eV and 6.5 at 10.0 eV.", "The remaining notes are on the crystal's structure and ground state.", "The crystal's relaxation began in space group C2/c with 12 atoms in the primitive cell, and ended within 0.03 Å of the higher symmetry of space group I4_1/a."]}, "run_times": {"this_property": ["HSE06 single point with band energies (12 atoms, 16 k-points, bands at 6 k-points): 19 s on 16 vCPUs (Intel Xeon).", "r²SCAN+rVV10 single point with independent-particle optics, 2 runs (12 atoms, 60 k-points): 59 s (1 k-point for the optics, 49 empty bands) and 15 min (80 empty bands, k·p interpolation between the k-points) on 4 vCPUs (Intel Xeon).", "Together these used 70 vCPU-minutes."]}}